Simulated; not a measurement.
{"formula": "ScPtCu", "space_group": "Cmcm", "property": "Bader charges", "method": {"name": "r²SCAN, with Bader's analysis of the density", "program": "our DFT code", "known_error": "In our tests on over 100 crystals, our DFT code's and VASP's mean charges of an element differed by 0.01 e in the median, and by about 0.3 e at most, in perchlorates, where our DFT code's match a calculation with all the electrons."}, "notes": ["A Bader charge is not an oxidation state: in a salt it's usually smaller, and in an alloy it also counts how the atoms share the space.", "Our own script averages the atoms' charges, and gives any maximum of the density on a bond between two like atoms of a non-metal or metalloid to those atoms.", "Electrons between the atoms, as in an electride, count as an atom's unless the density has a maximum there.", "The values leave out spin–orbit coupling."], "values": {"mean_charges_e": {"Sc": 1.66, "Pt": -1.53, "Cu": -0.13}, "mean_basin_volumes_Å3": {"Sc": 9.9, "Pt": 24.4, "Cu": 14.7}}, "structure": {"cell": {"a": 4.77, "b": 7.714, "c": 5.326}, "sites": [["Sc", "4c", 0, 0.3465, 0.25], ["Pt", "4c", 0, 0.6943, 0.25], ["Cu", "4a", 0, 0, 0]], "relaxed_in": "r²SCAN", "starting_structure": "a calculated one from the Alexandria database"}, "ground_state": {"method": "r²SCAN", "program": "our DFT code", "energy_above_hull_meV_per_atom": 120, "magnetic_order": "none"}, "run_times": {"this_property": ["Our DFT code, r²SCAN single point with Bader charges (6 atoms, 896 k-points): 22 s on 4 vCPUs (AMD EPYC)."]}}